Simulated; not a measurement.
{"formula": "HgZnSe2", "space_group": "Pmn2_1", "property": "lattice thermal conductivity", "of": {"temperature_K": 300}, "method": {"name": "the phonons' Boltzmann equation with three-phonon, four-phonon and isotope scattering, and wave-like tunnelling between branches, on forces from r²SCAN+rVV10", "program": "The DFT code, phono3py 4.13 and FourPhonon 1.3, with our own scripts for the force constants", "known_error": "In our test of r²SCAN near 300 K on 7 crystals with such strongly damped phonons, it was typically a factor of 1.4 from the measured value, and mostly too low."}, "notes": ["Hg and Zn are ordered here on sites with like surroundings, over which a real sample may mix them at random. The conductivity is the ordered model's. Scattering by disorder is left out, so the disordered alloy's may be several times lower, above all where it mixes unlike masses.", "The conductivity is a mean over directions, for the perfect lattice as it is at 0 K, whether or not that survives to this temperature.", "The force constants were fitted to the forces in 178 randomly displaced supercells, with Born charges found by perturbation theory with r²SCAN.", "The strongest bonds set the cubic forces' share, which says little of a loosely held atom.", "The carriers' medians are weighted by the heat that each mode carries, and that of the free path needn't be the product of the other two. These medians follow whichever modes still carry the heat, so more scattering can raise them.", "The carriers' speed along a direction is only its part that way, and the figures that name no direction are of the mean.", "Branches are counted from the lowest at each wavevector.", "The phonons' mesh has 1,155 wavevectors, and a listed mode's share of the heat is that of all its equivalent wavevectors together. The modes nearest Γ also stand for the longer waves that the mesh misses, so their shares, and those of the lowest frequencies, depend on the mesh. The four-phonon rates are sampled at random, so the lifetime and share of a mode that is scattered mostly that way can be far off.", "Tunnelling between branches is in the conductivity, and is left out of the shares of the heat and of the medians.", "An element's sites are numbered in the order in which the structure lists them.", "Wavevectors q are in the reciprocal axes of the conventional cell.", "The values leave out spin–orbit coupling."], "caution": "Some of these results are doubtful; see the notes after them.", "values": {"conductivity_W_per_m_K": 0.81, "conductivity_by_axis_W_per_m_K": {"a": 1.1, "b": 0.51, "c": 0.75}, "isotopically_pure_conductivity_W_per_m_K": 0.81, "conductivity_in_100_nm_grains_W_per_m_K": 0.67, "conductivity_by_axis_within_one_100_nm_grain_W_per_m_K": {"a": 0.99, "b": 0.43, "c": 0.58}, "frequency_below_which_heat_is_carried_in_100_nm_grains_cm-1": {"50%": 60, "90%": 106}, "percent_of_heat_by_the_lowest_three_branches_in_100_nm_grains": 24, "lattice_thermal_diffusivity_mm2_per_s": 0.51, "isochoric_heat_capacity_MJ_per_m3_K": 1.57, "heat_carriers": {"median_free_path_nm": 7.6, "median_speed_km_per_s": 1.4, "median_lifetime_ps": 4.1, "percent_of_heat_capacity_that_carries_half_the_heat": 1.5}, "heat_carriers_along_the_best_direction": {"median_speed_km_per_s": 1.2, "median_lifetime_ps": 3.8, "percent_of_heat_capacity_that_carries_half_the_heat": 1.5}, "heat_carriers_along_the_worst_direction": {"median_speed_km_per_s": 0.9, "median_lifetime_ps": 4.9, "percent_of_heat_capacity_that_carries_half_the_heat": 0.5}, "frequency_below_which_heat_is_carried_cm-1": {"50%": 48, "90%": 101}, "percent_of_heat_by_frequency_cm-1": {"0 to 20": 34, "20 to 40": 12, "40 to 60": 13, "60 to 80": 16, "80 to 100": 16, "100 to 120": 3, "120 to 140": 2, "140 to 160": 1, "over 160": 4}, "percent_of_heat_by_branch": {"1": 13, "2": 17, "3": 4, "4": 7, "5": 6, "6": 4, "7 to 24": 49}, "modes_that_carry_the_most_heat": [{"branch": 2, "at": "q = (0, 0, 1/11)", "equivalent_wavevectors": 2, "frequency_cm-1": 10, "speed_km_per_s": 1.7, "lifetime_ps": 140, "percent_of_heat": 3.8}, {"branch": 2, "at": "q = (1/15, 0, 0)", "equivalent_wavevectors": 2, "frequency_cm-1": 11, "speed_km_per_s": 2.0, "lifetime_ps": 95, "percent_of_heat": 3.6}, {"branch": 2, "at": "q = (0, 1/7, 0)", "equivalent_wavevectors": 2, "frequency_cm-1": 12, "speed_km_per_s": 2.0, "lifetime_ps": 57, "percent_of_heat": 2.2}, {"branch": 2, "at": "q = (1/15, 0, 1/11)", "equivalent_wavevectors": 4, "frequency_cm-1": 10, "speed_km_per_s": 1.4, "lifetime_ps": 68, "percent_of_heat": 2.0}, {"branch": 1, "at": "q = (1/15, 1/7, 1/11)", "equivalent_wavevectors": 8, "frequency_cm-1": 12, "speed_km_per_s": 1.2, "lifetime_ps": 45, "percent_of_heat": 1.9}, {"branch": 4, "at": "q = (1/15, 0, 0)", "equivalent_wavevectors": 2, "frequency_cm-1": 18, "speed_km_per_s": 2.8, "lifetime_ps": 26, "percent_of_heat": 1.9}, {"branch": 1, "at": "q = (0, 0, 1/11)", "equivalent_wavevectors": 2, "frequency_cm-1": 8, "speed_km_per_s": 1.6, "lifetime_ps": 74, "percent_of_heat": 1.6}, {"branch": 1, "at": "q = (1/15, 0, 1/11)", "equivalent_wavevectors": 4, "frequency_cm-1": 10, "speed_km_per_s": 1.4, "lifetime_ps": 52, "percent_of_heat": 1.6}], "heat_capacity_weighted_anharmonic_linewidth_percent_of_frequency": 5.4, "that_linewidth_without_four_phonon_scattering_percent": 3.3, "cubic_forces_at_classical_thermal_displacements_percent_of_harmonic": 24, "four_phonon_percent_of_heat_carrying_phonons_scattering": 38, "tunnelling_percent_of_conductivity": 13}, "structure": {"cell": {"a": 4.133, "b": 8.349, "c": 5.893}, "sites": [["Hg", "2a", 0, 0.1431, 0], ["Zn", "2a", 0, 0.6184, 0.0017], ["Se", "2a", 0, 0.3952, 0.7301], ["Se", "2a", 0, 0.864, 0.7813]], "relaxed_in": "r²SCAN+rVV10", "starting_structure": "a calculated one from the Alexandria database"}, "ground_state": {"method": "r²SCAN+rVV10", "program": "dft", "energy_above_hull_meV_per_atom": 24, "magnetic_order": "none"}, "notes_on_the_results": {"notes": ["The conductivity would be 84% higher without four-phonon scattering, and 1% lower in the relaxation-time approximation. The rise without four-phonon scattering is more than those collisions' share suggests, partly since it rests on modes with little other scattering, which are sampled coarsely.", "Our own correction for the longest sound waves, which phono3py's mesh samples poorly, gives 10% of the conductivity.", "The grains' walls are taken to scatter every phonon. The conductivity in grains includes 0.10 W/(m K) of tunnelling, which was calculated again with the walls' scattering added to the modes' widths. The values by axis within one grain include tunnelling.", "Tunnelling isn't calculated again for the mean values without four-phonon scattering and with one isotope of each element, but is held at 0.10 W/(m K).", "By the fitted force constants, the lowest optical mode at Γ is 15 cm⁻¹, moving the atoms mostly along a, with 85% of its kinetic energy on Hg and 15% on Se (15% on Se2); and the lowest mode of the waves that double the cell, at q = (0, 1/2, 0), is 14 cm⁻¹, moving the atoms mostly along a, with 78% of its kinetic energy on Hg and 20% on Se (16% on Se2). Under 40 cm⁻¹ the fit can be off by tens of cm⁻¹, and can hide a weak instability. A mode can be low because its atoms are heavy, so these shares needn't show which atom is held most loosely.", "At 300 K its phonons are strongly damped. Heat then also shifts their frequencies, which is left out, and can change the value by a third or more.", "The fitted force constants give no imaginary phonon.", "Its harmonic spectrum, by frozen waves, leaves it unsettled whether any mode is imaginary.", "The remaining notes are on the crystal's structure and ground state.", "Another structure of this formula, one from Alexandria in space group I-42d, lies 7 meV per atom below the crystal.", "In r²SCAN+rVV10, a gap as narrow as this crystal's is often half the real one, or less."]}, "run_times": {"this_property": ["Drawing of randomly displaced supercells: 1 s on 4 vCPUs (AMD EPYC).", "r²SCAN+rVV10 single point, 182 runs: from 16 s (24 atoms, 36 k-points) to 62 s (40 atoms, 4×4×4 k-mesh) on 16 vCPUs (AMD EPYC), summing to 1.7 h.", "r²SCAN DFPT permittivity and Born charges with their ground state (8 atoms, 210 k-points, further k-points of its own for the field's response): 68 s on 16 vCPUs (AMD EPYC).", "phono3py and FourPhonon, phonon Boltzmann transport with three-phonon scattering and randomly sampled four-phonon processes, after a fit of force constants to given forces (8 atoms, 1,155 three-phonon q-points): 2.5 min on 16 vCPUs (Intel Xeon).", "Together these used 28 vCPU-hours."]}}